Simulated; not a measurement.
{"property": "migration barrier of a dopant or an impurity", "host": "InP", "host_structure": "zinc-blende", "guest": "As", "defect": "interstitial As", "charge": 1, "unpaired_electrons": 0, "choice_of_charge": "A rough first look in r²SCAN tried the charges +3, +1, 0 and −1. This one was taken as the lowest of those over part of the gap. It needn't be the stable one at a given Fermi level.", "definition": "The highest point of the lowest path that was found on which the guest can travel without end in at least one direction, counted from the defect's lowest form (a form is a relaxed local minimum), at a fixed charge and spin. As for diffusion in equilibrium, the path needn't pass through that form, though a guest that starts there has to get out of it first. The guest may take a host atom's site while that atom stays beside it (within 3.3 Å for the lowest form, unless the path has a lower one, and about 4.7 Å on the way, or 0.3 Å more in the larger cell). It leaves out the energy to form the defect, and any trapping at others.", "method": "Plane-wave PAW DFT in our DFT code, on the host's r²SCAN lattice, with the supercell fixed and all atoms free. Forms were relaxed from many starts and joined by climbing-image elastic bands, in r²SCAN at 420 eV, in 64 sites with 2×2×2 k-points. The search then went on from its low forms and hops in 216 sites with one mean-value k-point. In all it took 104 relaxations and 81 bands in r²SCAN. r²SCAN's barrier is from single points on the deciding structures, at 520 eV with 2×2×2 k-points. HSE06's adds to each of those the change from r²SCAN to HSE06 in the 64-site cell, where both relaxed the forms and the bands. HSE06 had no search of its own. The barrier has no spin polarisation. Single points at 420 eV, with the searches' k-points, then tested the lowest form and the highest saddle against r²SCAN's triplet and, if that lay under 2.5 eV above, against a start with opposite spins. Warnings about magnetism can come from those. A charged cell has a uniform background, and no correction, which would nearly cancel in a barrier. There is no zero-point, thermal, spin–orbit or added dispersion term.", "known_errors": "Against measured barriers of interstitials, r²SCAN missed 13 in covalent semiconductors, mostly silicon, by 0.11 eV on average (at worst 0.75 too low); 5 of H, Li and He in TiO₂, SnO₂ and In₂O₃ by 0.42 eV on average (at worst 1.15 too low); and 10 loosely measured ones, most in nitrides, by 0.43 eV on average (at worst 1.15 too low). HSE06 did about as well. None was of a halogen or in HfO₂, ZrO₂ or Al₂O₃, and a measured barrier can include trapping or be along a harder direction. The search can miss a lower form or path. A second one, with other random starts and twice the effort, moved 3 of 97 barriers by over 0.1 eV. VASP, on the same structures, came within 0.02 eV of 18 r²SCAN barriers of closed-shell defects in hosts with a gap, on average, and 0.11 at worst.", "doubts": ["Some of these results are doubtful; see the notes after them."], "migration_barrier_eV": {"r2SCAN": 0.69, "HSE06": 0.71}, "r2SCAN_barrier_is_for_travel": "in all three dimensions", "directions": {"about": "These are r²SCAN's as relaxed, and those by extent count from form A. Directions and planes are in the conventional cell, and stand for their equivalents, which together may span more dimensions than one path does. All but the lowest had a lighter search, and so are upper bounds.", "r2SCAN_barriers_by_extent_of_travel_eV": {"in all three dimensions": 0.67}, "if_it_never_rests_on_a_host_site": {"r2SCAN_barrier_eV": 0.55, "from_a_form_whose_r2SCAN_energy_is_eV": 0.15, "which_is": "As between the sites. Nearest to the guest are 2 P at 2.35 Å and 1 In at 2.51 Å."}}, "path": {"about": "Structures and energies here are r²SCAN's as relaxed, before the final single points, and energies count from form A. A letter stands for all of a form's copies by symmetry, and a hop may be taken either way. Up to five of the lowest forms are listed, with those on the path. Other atoms than those named may lie well off their sites.", "forms": {"A": {"r2SCAN_energy_eV": 0.0, "is": "As on a site of P, with a displaced P atom 2.4 Å from it. Nearest to the guest are 1 P at 2.37 Å and 3 In at 2.63 to 2.74 Å."}, "B": {"r2SCAN_energy_eV": 0.15, "is": "As between the sites. Nearest to the guest are 2 P at 2.35 Å and 1 In at 2.51 Å."}, "C": {"r2SCAN_energy_eV": 0.41, "is": "As between the sites. Nearest to the guest are 3 P at 2.47 to 2.49 Å and 3 In at 2.77 to 2.78 Å."}, "D": {"r2SCAN_energy_eV": 0.62, "is": "As between the sites. Nearest to the guest are 1 P at 2.20 Å and 1 In at 2.60 Å."}}, "hops": [{"hop": 1, "between": ["B", "A"], "largest_moves": "P by 2.4 Å, As by 2.4 Å, In by 1.1 Å and In by 1.0 Å", "r2SCAN_energies_along_it_eV": [0.16, 0.33, 0.42, 0.45, 0.58, 0.63, 0.67, 0.56, 0.37, 0.19, -0.01], "is_the_highest": true}, {"hop": 2, "between": ["B", "C"], "largest_moves": "As by 1.1 Å", "r2SCAN_energies_along_it_eV": [0.16, 0.29, 0.46, 0.43, 0.41]}, {"hop": 3, "between": ["B", "B"], "largest_moves": "As by 1.8 Å", "r2SCAN_energies_along_it_eV": [0.16, 0.36, 0.52, 0.64, 0.61, 0.51, 0.47, 0.32, 0.15]}, {"hop": 4, "between": ["A", "A"], "largest_moves": "P by 1.7 Å", "r2SCAN_energies_along_it_eV": [0.0, 0.12, 0.29, 0.27, 0.3, 0.17, -0.01]}], "a_sequence_of_hops_that_repeats": [1, 2, 2, 3, 1, 4], "at_the_highest_saddle": "Nearest to the guest are 1 P at 2.19 Å and 1 In at 2.62 Å.", "in_HSE06": "Its value is from another path than this one, which comes close in r²SCAN."}, "r2SCAN_as_relaxed_by_sites_in_the_supercell_eV": {"64": 0.67, "216": 0.67, "64, for the larger cell's form and saddle": 0.67}, "structures": {"about": "The cells are the host's r²SCAN ones. The atoms are those within 4.5 Å of the guest, in Å from it, as r²SCAN relaxed them. The saddle needn't lie beside the lowest form.", "space_group": "F-43m (216)", "conventional_cell_ang": [[5.907, 0.0, 0.0], [0.0, 5.907, 0.0], [0.0, 0.0, 5.907]], "supercell_ang": [[0.0, -17.722, 0.0], [-17.722, 0.0, 0.0], [0.0, 0.0, -17.722]], "lowest_form": ["As 0.00 0.00 0.00", "P -0.43 0.89 -2.15", "In 1.40 1.53 1.62", "In 1.43 -1.67 -1.49", "In -1.79 -1.49 1.45", "In -2.74 1.32 -1.47", "P 2.85 2.91 0.07", "P 2.82 -0.09 -2.95", "P 2.76 -0.08 3.02", "P 0.09 2.90 -2.91", "P -0.25 -2.96 2.92", "P 2.81 -3.10 0.07", "P -0.22 -3.02 -2.90", "P -0.22 2.90 3.02", "P -3.21 -0.05 3.00", "P -3.22 -3.03 0.01"], "highest_saddle": ["As 0.00 0.00 0.00", "P 1.33 1.73 -0.08", "In -1.15 -0.89 2.18", "In 2.19 -1.00 -1.33", "In -1.12 2.42 -1.19", "P -2.49 -2.30 0.51", "P -2.45 0.70 -2.51", "P 0.53 -2.38 -2.63", "In 2.12 2.53 2.18", "In -0.95 -3.71 -0.99", "In -3.91 -0.76 -0.96", "In -0.92 -0.76 -3.98", "P 3.49 -2.22 0.47", "P 0.54 -2.25 3.49", "P -2.47 0.78 3.51", "P 3.56 0.75 -2.53", "P -2.44 3.72 0.52"]}, "notes_on_the_results": {"doubts": ["The lowest form's or the saddle's largest moves, in the smaller cell and then in HSE06, add up to over 0.8 Å, so HSE06's value is less sure."]}, "warnings_in_any_run_including_those_set_aside": {"cutoff_below_recommended": "The cutoff of 420 eV is below the recommended 500 eV.", "neb_end_point": "The last end point is roughly 0.002 eV above its minimum, with a residual force of 0.0491 eV/Å, so the barrier from this end point is underestimated.", "lost_moment": "An atom or the cell lost its initial magnetic moment."}, "run_times": ["a first look at one charge, with several r²SCAN relaxations side by side, in our DFT code (65 atoms): 644 s on 16 vCPUs (AMD EPYC).", "a stretch of the search, which is many r²SCAN relaxations and elastic bands, in our DFT code, 5 runs (65 atoms): 2,018 to 6,605 s each on 16 vCPUs (AMD EPYC).", "r²SCAN single point, in our DFT code, 2 runs (65 atoms): 46 to 57 s each on 16 vCPUs (AMD EPYC).", "a stretch of the search, which is many r²SCAN relaxations and elastic bands, in our DFT code, 3 runs (217 atoms): 4,504 to 7,663 s each on 32 vCPUs (AMD EPYC).", "r²SCAN single point, at the higher cutoff and on the finer mesh, in our DFT code, 6 runs (217 atoms): 301 to 501 s each on 16 vCPUs (AMD EPYC).", "relaxations in r²SCAN and then in HSE06, in our DFT code, 2 runs (65 atoms): 264 to 276 s each on 16 vCPUs (AMD EPYC).", "elastic bands in r²SCAN and then in HSE06, with their ends' relaxations, in our DFT code, 4 runs (65 atoms): 1,085 to 3,058 s each on 16 vCPUs (AMD EPYC).", "HSE06 single point, in our DFT code (65 atoms): 201 s on 16 vCPUs (AMD EPYC).", "r²SCAN single points that test a closed shell against spin-polarised states, in our DFT code (217 atoms): 511 s on 32 vCPUs (AMD EPYC).", "r²SCAN and HSE06 single points that test a closed shell against spin-polarised states, in our DFT code, 2 runs (65 atoms): 1,507 to 1,604 s each on 16 vCPUs (AMD EPYC)."]}